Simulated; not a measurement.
{"formula": "Sr2BiTaO6", "space_group": "C2/m", "property": "infrared spectrum", "method": {"name": "r²SCAN, from the harmonic vibrations at Γ and the Born charges", "program": "dft", "known_error": "In our tests of r²SCAN on 200 measured infrared and Raman lines of 41 crystals, half of the frequencies were within 1.6% and nine in ten within 7%, soft ones worst, but no intensity was compared with a measurement."}, "notes": ["By symmetry, the optical modes are 7Ag + 5Bg, seen in Raman spectra alone; and 6Au + 9Bu, seen in infrared spectra alone.", "Only a few kinds of bond are examined in naming a mode's motion, so it may also stretch others.", "The lines are at their harmonic, transverse frequencies. Stability away from Γ wasn't calculated. Intensities are areas, averaged over directions and for a mole of the formula as it's written. A relative one has the largest as 100, and is null where symmetry forbids the line. Brackets give the direction of the field that is absorbed. Only the main shares of the kinetic energy are given.", "The values leave out spin–orbit coupling.", "The remaining notes are on the crystal's structure and ground state.", "With spin–orbit coupling a gap in r²SCAN is usually too narrow, so it needn't be nearer the real one than the gap without."], "caution": "Some of these results are doubtful; see the notes after them.", "structure": {"cell": {"a": 10.141, "b": 5.917, "c": 5.974, "beta": 124.45}, "sites": [["Sr", "4i", 0.2465, 0, 0.7284], ["Bi", "2a", 0, 0, 0], ["Ta", "2d", 0, 0.5, 0.5], ["O", "4i", 0.2747, 0, 0.1713], ["O", "8j", 0.0597, 0.2647, 0.3338]], "relaxed_in": "r²SCAN", "starting_structure": "a calculated one, made by putting other elements into a structure from the Materials Project or the Crystallography Open Database and relaxing it with the learned potential PET-OMat"}, "values": {"infrared_active_lines": 15, "strongest_line_cm-1": 60, "its_intensity_km_per_mol": 2074, "total_intensity_km_per_mol": 15306, "highest_polar_longitudinal_frequency_cm-1": 666, "lines": [{"frequency_cm-1": 23, "symmetry": "Au (∥ b)", "relative_intensity": 55, "raman_active": false, "kinetic_energy": "O 66%, Sr 30%"}, {"frequency_cm-1": 60, "symmetry": "Bu (⊥ b)", "relative_intensity": 100, "raman_active": false, "kinetic_energy": "Bi 47%, O 42%", "motion": "stretches Bi–O"}, {"frequency_cm-1": 79, "symmetry": "Bg", "relative_intensity": null, "raman_active": true, "kinetic_energy": "Sr 64%, O 36%"}, {"frequency_cm-1": 110, "symmetry": "Bu (⊥ b)", "relative_intensity": 43, "raman_active": false, "kinetic_energy": "Bi 54%, O 19%, Sr 17%"}, {"frequency_cm-1": 118, "symmetry": "Bg", "relative_intensity": null, "raman_active": true, "kinetic_energy": "O 97%", "motion": "turns TaO₆ groups"}, {"frequency_cm-1": 125, "symmetry": "Au (∥ b)", "relative_intensity": 25, "raman_active": false, "kinetic_energy": "Bi 56%, Sr 29%"}, {"frequency_cm-1": 134, "symmetry": "Ag", "relative_intensity": null, "raman_active": true, "kinetic_energy": "Sr 100%"}, {"frequency_cm-1": 136, "symmetry": "Bu (⊥ b)", "relative_intensity": 33, "raman_active": false, "kinetic_energy": "Sr 67%, O 19%"}, {"frequency_cm-1": 154, "symmetry": "Ag", "relative_intensity": null, "raman_active": true, "kinetic_energy": "Sr 98%"}, {"frequency_cm-1": 165, "symmetry": "Bu (⊥ b)", "relative_intensity": 25, "raman_active": false, "kinetic_energy": "Sr 55%, Ta 29%"}, {"frequency_cm-1": 173, "symmetry": "Bg", "relative_intensity": null, "raman_active": true, "kinetic_energy": "O 68%, Sr 32%", "motion": "turns TaO₆ groups"}, {"frequency_cm-1": 178, "symmetry": "Au (∥ b)", "relative_intensity": 37, "raman_active": false, "kinetic_energy": "O 87%", "motion": "bends TaO₆ groups"}, {"frequency_cm-1": 194, "symmetry": "Au (∥ b)", "relative_intensity": 5, "raman_active": false, "kinetic_energy": "O 60%, Ta 21%", "motion": "bends TaO₆ groups"}, {"frequency_cm-1": 223, "symmetry": "Bu (⊥ b)", "relative_intensity": 81, "raman_active": false, "kinetic_energy": "Ta 43%, O 43%"}, {"frequency_cm-1": 249, "symmetry": "Au (∥ b)", "relative_intensity": 36, "raman_active": false, "kinetic_energy": "O 59%, Ta 36%", "motion": "bends TaO₆ groups"}, {"frequency_cm-1": 259, "symmetry": "Bu (⊥ b)", "relative_intensity": 86, "raman_active": false, "kinetic_energy": "O 51%, Ta 38%", "motion": "bends TaO₆ groups"}, {"frequency_cm-1": 279, "symmetry": "Bu (⊥ b)", "relative_intensity": 32, "raman_active": false, "kinetic_energy": "O 87%", "motion": "bends TaO₆ groups"}, {"frequency_cm-1": 283, "symmetry": "Ag", "relative_intensity": null, "raman_active": true, "kinetic_energy": "O 98%", "motion": "turns TaO₆ groups"}, {"frequency_cm-1": 380, "symmetry": "Bg", "relative_intensity": null, "raman_active": true, "kinetic_energy": "O 99%", "motion": "bends TaO₆ groups"}, {"frequency_cm-1": 385, "symmetry": "Ag", "relative_intensity": null, "raman_active": true, "kinetic_energy": "O 100%", "motion": "bends TaO₆ groups"}, {"frequency_cm-1": 400, "symmetry": "Au (∥ b)", "relative_intensity": 88, "raman_active": false, "kinetic_energy": "O 99%", "motion": "stretches Ta–O antisymmetrically"}, {"frequency_cm-1": 408, "symmetry": "Bu (⊥ b)", "relative_intensity": 40, "raman_active": false, "kinetic_energy": "O 99%"}, {"frequency_cm-1": 419, "symmetry": "Ag", "relative_intensity": null, "raman_active": true, "kinetic_energy": "O 100%", "motion": "bends TaO₆ groups"}, {"frequency_cm-1": 443, "symmetry": "Bu (⊥ b)", "relative_intensity": 52, "raman_active": false, "kinetic_energy": "O 99%", "motion": "stretches Ta–O antisymmetrically"}, {"frequency_cm-1": 542, "symmetry": "Ag", "relative_intensity": null, "raman_active": true, "kinetic_energy": "O 100%", "motion": "stretches Ta–O antisymmetrically"}, {"frequency_cm-1": 560, "symmetry": "Bg", "relative_intensity": null, "raman_active": true, "kinetic_energy": "O 100%", "motion": "stretches Ta–O antisymmetrically"}, {"frequency_cm-1": 768, "symmetry": "Ag", "relative_intensity": null, "raman_active": true, "kinetic_energy": "O 100%", "motion": "stretches Ta–O symmetrically"}]}, "ground_state": {"method": "r²SCAN", "program": "dft", "energy_above_hull_meV_per_atom": 46, "magnetic_order": "none"}, "notes_on_the_results": {"notes": ["The second strongest line, at 400 cm⁻¹, is 88% as strong as the strongest, so a small error could make them change places.", "The Born charges, as means over directions and each element's atoms, are 2.51 for Sr, 5.21 for Bi, 7.84 for Ta and −3.01 for O. A line's dipole needn't follow from the mean Born charges, since their principal values run from −5.55 to −1.56 for O.", "The polar mode at 23 cm⁻¹ is so soft that a small error in the forces would move it far.", "The lowest vibration at Γ, at 23 cm⁻¹, is too near zero to tell whether the crystal would distort.", "The remaining notes are on the crystal's structure and ground state.", "Without spin–orbit coupling, a wide gap in r²SCAN of an oxide of Bi is typically within about 10% of the measured edge of absorption."]}, "run_times": {"this_property": ["r²SCAN DFPT Γ-point phonons, permittivity and Born charges with their ground state (10 atoms, 5×5×5 k-mesh, further k-points of its own for the field's response): 47 s on 16 vCPUs (Intel Xeon)."]}}